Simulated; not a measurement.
{"formula": "V2IrGe", "space_group": "P2_1/m", "property": "Bader charges", "method": {"name": "r²SCAN, with Bader's analysis of the density", "program": "our DFT code", "known_error": "In our tests on over 100 crystals, our DFT code's and VASP's mean charges of an element differed by 0.01 e in the median, and by about 0.3 e at most, in perchlorates, where our DFT code's match a calculation with all the electrons."}, "notes": ["Sites are numbered by element in the order of the structure's list, and are given only where an element's atoms differ by 0.05 e or more.", "A Bader charge is not an oxidation state: in a salt it's usually smaller, and in an alloy it also counts how the atoms share the space.", "Our own script averages the atoms' charges, and gives any maximum of the density on a bond between two like atoms of a non-metal or metalloid to those atoms.", "Electrons between the atoms, as in an electride, count as an atom's unless the density has a maximum there.", "The values leave out spin–orbit coupling.", "The remaining notes are on the crystal's structure and ground state.", "r²SCAN can give a metal moments that are too large, or that the real one lacks, and can choose the wrong order."], "caution": "The crystal's structure or ground state is in some doubt; see the notes after the results.", "values": {"mean_charges_e": {"V": 0.92, "Ir": -1.5, "Ge": -0.34}, "charges_of_unlike_sites_e": {"V1": 0.97, "V2": 0.87}, "mean_basin_volumes_Å3": {"V": 10.3, "Ir": 19.9, "Ge": 14.7}}, "structure": {"cell": {"a": 5.249, "b": 4.325, "c": 5.33, "beta": 114.23}, "sites": [["V", "2e", 0.1265, 0.25, 0.3417], ["V", "2e", 0.6274, 0.25, 0.3566], ["Ir", "2e", 0.1724, 0.25, 0.8403], ["Ge", "2e", 0.6708, 0.25, 0.8528]], "relaxed_in": "r²SCAN", "starting_structure": "a calculated one from the Alexandria database"}, "ground_state": {"method": "r²SCAN", "program": "our DFT code", "energy_above_hull_meV_per_atom": 117, "magnetic_order": "antiferromagnetic", "kind_of_order_is_decided_in_this_method": false}, "notes_on_the_results": {"notes": ["The remaining notes are on the crystal's structure and ground state.", "The magnetic order is undecided, since the lowest states are too close to rank with confidence."]}, "run_times": {"this_property": ["Our DFT code, r²SCAN single point with Bader charges (16 atoms, 384 k-points, spin-polarised): 82 s on 16 vCPUs (Intel Xeon)."]}}